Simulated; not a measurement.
{"formula": "Hf2InC", "space_group": "P6_3/mmc", "property": "dilute substitutional solute", "of": {"solute": "O", "on_the_site_of": "C"}, "method": {"name": "r²SCAN supercell, relaxed in a fixed cell and corrected for its strain", "program": "dft", "known_error": "In pure non-magnetic metals, plain r²SCAN missed 22 measured heats of solution by 0.13 eV on average and up to 0.5, 32 changes of volume by 0.6 Å³ and up to 3.8, with transition metals' the worst, and 18 bindings with a vacancy by 0.07 eV and up to 0.2, and all three heats at saturation were 0.3 to 0.7 eV too high; no compound was checked."}, "notes": ["One atom of O took the place of one of C in a supercell of 72 atoms that repeats every 9.9 Å, and the atoms were relaxed in the fixed cell.", "The values leave out spin–orbit coupling."], "values": {"replaces": "C", "heat_of_solution_from_its_element_eV": -5.13, "chemical_potential_of_the_replaced_atom_for_that_heat_from_its_element_eV": -2.62, "heat_of_solution_at_saturation_eV": 0.5, "change_of_volume_Å3_per_solute_atom": -2.7}, "structure": {"cell": {"a": 3.314, "c": 14.784}, "sites": [["Hf", "4f", "1/3", "2/3", 0.5824], ["In", "2c", "1/3", "2/3", 0.25], ["C", "2a", 0, 0, 0]], "relaxed_in": "r²SCAN", "starting_structure": "a calculated one from the Materials Project"}, "ground_state": {"method": "r²SCAN", "program": "dft", "energy_above_hull_meV_per_atom": 0, "magnetic_order": "none"}, "notes_on_the_results": {"notes": ["Its heat of solution on C is −5.13 eV, counted from O₂ molecules, so dissolving it gives off heat. That is for the growth of the host that favours the solute most, with a chemical potential, counted from the element at 0 K, of −2.62 eV for C, in equilibrium with solid Hf₂In (structure by analogy). At saturation the heat on C is 0.50 eV, with chemical potentials, counted from the elements at 0 K, of −5.63 eV for O and −2.61 eV for C, in equilibrium with solid HfIn (structure by analogy), solid Hf₅In₃ from Alexandria and solid HfO₂ from the Materials Project. That heat depends on how stable solid HfIn and solid Hf₅In₃ really are, for which only a predicted structure was used. The higher the heat at saturation, the less dissolves there. The other elements' sites weren't calculated, and may be cheaper.", "Relaxing moves the nearest atoms: 6 Hf by 0.02 Å outwards. The O stays on the site, and as nearest neighbours has 6 Hf at 2.29 Å. By the cell's stress and the host's bulk modulus, each atom of O would shrink the crystal by 2.7 Å³, or 15% of a mean atom's volume. This state has no moments, and no run started with one on the solute.", "No site between the atoms was calculated. The cell was relaxed again after the O had been pushed 0.3 Å off its place, so that no symmetry could hold it. That gained no more than 0.02 eV. A lower form may still have been missed. Zero-point motion and the entropy of vibrations are left out."]}, "run_times": {"this_property": ["Choice of a supercell: 3 s on 16 vCPUs (AMD EPYC).", "r²SCAN single point, 3 runs (8 atoms, 1,296 k-points): 21 to 22 s each on 4 vCPUs, summing to 65 s.", "r²SCAN single point (72 atoms, 144 k-points): 1.9 min on 16 vCPUs (AMD EPYC).", "r²SCAN relaxation in a fixed cell, 3 runs (72 atoms, 18 k-points): from 32 s (3 steps) to 2.8 min (5 steps) on 16 vCPUs (AMD EPYC), summing to 4.0 min.", "Together these used 98 vCPU-minutes.", "Its runs, timed or not, include those on the perfect crystal, but not any shared ones behind its elements' energies and its competing phases."]}}